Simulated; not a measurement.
{"formula": "Mn15O20Br6", "space_group": "Fm-3m", "property": "electric field gradients and quadrupole couplings", "method": {"name": "r²SCAN+U (U = 1.7 eV on Mn)", "program": "dft", "known_error": "In our tests on 74 crystals, none a known magnet or with a U, 83 quadrupole couplings lay typically 10% from the measured ones, but small ones can be far off, and in four salts with nearly degenerate d orbitals Fe's Mössbauer splittings were mostly 1.6 to 3 times too large."}, "notes": ["The gradients are for atoms at rest. Vzz is the tensor's principal value of largest size. A coupling is the size of eQVzz/h, for the isotope's tabulated quadrupole moment Q (Stone, IAEA, INDC(NDS)-0833, 2021). A site's number counts its element's sites in the structure's order.", "The remaining notes are on the crystal's structure and ground state.", "In our tests on oxides of divalent Mn or Ni, the gap in r²SCAN with a U was mostly too narrow, by up to 1.8 eV.", "r²SCAN+U can choose the wrong magnetic order, or give one to a crystal that really has none."], "caution": "Some of these results are doubtful; see the notes after them.", "values": {"sites": {"Mn1": {"Vzz_1e21_V_per_m2": -0.086, "asymmetry": 0.0, "isotope": "55Mn", "quadrupole_coupling_size_MHz": 0.688, "highest_NQR_line_MHz": 0.207}, "Mn2": {"Vzz_1e21_V_per_m2": -0.38, "asymmetry": 0.68, "isotope": "55Mn", "quadrupole_coupling_size_MHz": 3.05, "highest_NQR_line_MHz": 0.852}, "Mn3": {"Vzz_1e21_V_per_m2": 3.61, "asymmetry": 0.08, "isotope": "55Mn", "quadrupole_coupling_size_MHz": 28.8, "highest_NQR_line_MHz": 8.62}, "O1": {"Vzz_1e21_V_per_m2": -6.09, "asymmetry": 0.0, "isotope": "17O", "quadrupole_coupling_size_MHz": 3.77, "highest_NQR_line_MHz": 1.13}, "O2": {"Vzz_1e21_V_per_m2": -9.73, "asymmetry": 0.91, "isotope": "17O", "quadrupole_coupling_size_MHz": 6.02, "highest_NQR_line_MHz": 1.62}, "Br": {"Vzz_1e21_V_per_m2": -3.47, "asymmetry": 0.0, "isotope": "79Br", "quadrupole_coupling_size_MHz": 25.9, "highest_NQR_line_MHz": 12.9}}}, "structure": {"cell": {"a": 13.07}, "sites": [["Mn", "4a", 0, 0, 0], ["Mn", "8c", 0.25, 0.25, 0.25], ["Mn", "48h", 0, 0.1756, 0.1756], ["O", "32f", 0.1002, 0.1002, 0.1002], ["O", "48g", 0.1003, 0.25, 0.25], ["Br", "24e", 0.3019, 0, 0]], "relaxed_in": "r²SCAN+U (U = 1.7 eV on Mn)", "starting_structure": "a calculated one from the Materials Project"}, "ground_state": {"method": "r²SCAN+U", "program": "dft", "energy_above_hull_meV_per_atom": 0, "magnetic_order": "antiferromagnetic"}, "notes_on_the_results": {"notes": ["Among the atoms of Br, Vzz lies along 5 different directions.", "By Löwdin's projections, Br's p orbital along the axis of Vzz holds 1.85 electrons, and the two across it 1.84 each on average. These counts move charge from anions to cations, so they compare only between sites with like neighbours, and to about 0.03 electron. In our tests an imbalance of under 0.2 electron followed the gradient poorly.", "The gradients are those of the magnetic state, whose order, uneven filling of the orbitals or slight distortion can give a site a gradient or an asymmetry that the structure's symmetry forbids. Where it makes a site's atoms differ, the largest is given. Vzz runs from −3.47 to −2.66 at Br, from +3.46 to +3.61 at Mn3 and from −9.73 to −8.35 at O2. An NQR line leaves out the hyperfine field of that order, which would split it.", "Where the asymmetry is near 1, Vzz's sign and axis say little.", "The remaining notes are on the crystal's structure and ground state.", "In its magnetic order, a distortion shifts atoms by up to 0.01 Å, which is averaged out in the structure that is given.", "The electrons with a U may settle in several states, and this is the lowest that a search found in this cell."]}, "run_times": {"this_property": ["r²SCAN+U single point with electric field gradients (82 atoms, 32 k-points, spin-polarised): 2.8 min on 16 vCPUs (AMD EPYC).", "r²SCAN+U single point (82 atoms, 32 k-points, spin-polarised): 3.8 min on 16 vCPUs (AMD EPYC).", "Together these used 1.7 vCPU-hours."]}}